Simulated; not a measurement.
{"material": "amorphous Hf₀.₅In₀.₅O₁.₅N₀.₁₇ on 4H-SiC", "family": "amorphous insulators on GaN and silicon carbide", "design": {"channel": "4H-SiC", "host": "Hf", "guest": "In", "share": 0.5, "nitrogen": 0.1}, "what": "one periodic stack of partly crystallised Hf₀.₅In₀.₅O₁.₅N₀.₁₇ and 4H-SiC(0001), with two interfaces", "formula": "Hf19In19C120H24N7O68Si120", "method": "Quenched from the melt with the learned potential PET-MAD, and partly relaxed in r²SCAN with the channel's inner planes held. The barriers use this stack's line-up, HSE06 edges for the channel, and dielectric-dependent PBE0 edges for the vibrating glass. The channel is two mirrored halves, whose backs are capped with hydrogen and face each other across a gap.", "check_against_measurements": {"summary": "Barriers for holes were compared with 18 photoemission values from three groups, mostly of simple oxides on GaN. A change of insulator within one group's values was 0.63 eV off, against 1.03 eV for predicting no change, but among the metal oxides alone it was hardly better than predicting no change. Barriers for electrons failed the same check (1.6 eV off, no better than no change), and oxynitrides, the interface's own dipole and the other properties are unchecked.", "properties": {"barrier for holes": {"bar": "missed, with an error in a change of 0.63 eV, where 0.5 was allowed and predicting no change gives 1.03", "least_change_taken_as_resolved": "0.65 eV"}}, "failed": {"barrier for electrons": "an error in a change of 1.63 eV, against a bar of 0.50 and 1.60 for predicting no change"}}, "known_limit": "Against 12 measured cases on GaN and SiC, ten of this method's conduction edges were within about 0.8 eV, as often high as low. MgO's was about 3 eV too low, and that of an oxide of Al and Ti 1.5 eV too high. So a change in the barrier for electrons between insulators was no better than predicting none.", "caveats": ["By our own rule, a cell is partly crystallised if its cations' strongest Bragg peak is over half a perfect crystal's. Glassy ones have 0.15 to 0.4 of it, and some lie between.", "The hybrid's gaps of these glasses can miss those of real films by about 2 eV either way. Silica's is 9.9 eV against a measured 8.9 (Afanas'ev and Stesmans, 2000), and MgO's barriers on GaN are 2.3 eV for holes and 0.1 for electrons, against a measured 1.2 and 2.8 (Supardan and colleagues, 2019)."], "against_photoemission": "This very pair wasn't compared. In the check's Al₂Hf₂O₇ on 4H-SiC, the insulator's conduction edge over the channel's valence edge is 0.24 eV below one group's measured value, and the barrier for holes is 1.01 eV above one group's measured value. In the check's HfO₂ on 4H-SiC, the insulator's conduction edge over the channel's valence edge is 0.23 eV above one group's measured value, and the barrier for holes is 0.57 eV above one group's measured value. Nitrogen moves the valence edge, and this design may miss by another amount.", "quench_ps": 13.8, "partly_crystallised": true, "strongest_bragg_peak_of_the_cations": 0.538, "barriers_ev": {"electrons": -0.727, "holes": 1.196}, "r2scan_gap_at_one_k_point_ev": 2.155, "largest_force_left_ev_angstrom": 0.091, "structure_from_learned_potential": {"lattice_angstrom": [[9.228, 5.328, 0.0], [-9.228, 5.328, 0.0], [0.0, 0.0, 44.24]], "sites_fractional": [["Si", 0.9996, 0.5019, 0.6203], ["Si", 0.1677, 0.8346, 0.621], ["Si", 0.0012, 0.0013, 0.6198], ["Si", 0.1693, 0.3359, 0.6187], ["Si", 0.3327, 0.669, 0.6201], ["Si", 0.333, 0.1681, 0.6209], ["Si", 0.5023, 0.5091, 0.6202], ["Si", 0.6684, 0.84, 0.6193], ["Si", 0.5037, 0.0057, 0.6207], ["Si", 0.6713, 0.3402, 0.6203], ["Si", 0.8358, 0.6738, 0.6203], ["Si", 0.8384, 0.1714, 0.6174], ["C", 0.1666, 0.6678, 0.6061], ["C", 0.3356, 0.0025, 0.6064], ["C", 0.1675, 0.1682, 0.6054], ["C", 0.3352, 0.5041, 0.6054], ["C", 0.4998, 0.837, 0.606], ["C", 0.5015, 0.3384, 0.607], ["C", 0.6684, 0.6723, 0.6056], ["C", 0.8355, 0.0021, 0.6048], ["C", 0.6686, 0.1715, 0.6056], ["C", 0.8356, 0.5054, 0.6059], ["C", 0.0028, 0.8364, 0.6055], ["C", 0.004, 0.3387, 0.6048], ["Si", 0.1665, 0.6668, 0.563], ["Si", 0.3337, 0.0003, 0.5633], ["Si", 0.1667, 0.1665, 0.5627], ["Si", 0.3338, 0.5008, 0.5626], ["Si", 0.4996, 0.834, 0.5629], ["Si", 0.5001, 0.3342, 0.5633], ["Si", 0.6669, 0.6675, 0.5628], ["Si", 0.8337, 0.9998, 0.5623], ["Si", 0.6663, 0.1674, 0.5627], ["Si", 0.8338, 0.501, 0.5629], ["Si", 0.0006, 0.8338, 0.5629], ["Si", 0.0009, 0.3347, 0.5623], ["C", 0.1667, 0.5, 0.5484], ["C", 0.3333, 0.8333, 0.5484], ["C", 0.1667, 1.0, 0.5484], ["C", 0.3333, 0.3333, 0.5484], ["C", 0.5, 0.6667, 0.5484], ["C", 0.5, 0.1667, 0.5484], ["C", 0.6667, 0.5, 0.5484], ["C", 0.8333, 0.8333, 0.5484], ["C", 0.6667, 1.0, 0.5484], ["C", 0.8333, 0.3333, 0.5484], ["C", 0.0, 0.6667, 0.5484], ["C", 0.0, 0.1667, 0.5484], ["Si", 0.1667, 0.5, 0.5056], ["Si", 0.3333, 0.8333, 0.5056], ["Si", 0.1667, 1.0, 0.5056], ["Si", 0.3333, 0.3333, 0.5056], ["Si", 0.5, 0.6667, 0.5056], ["Si", 0.5, 0.1667, 0.5056], ["Si", 0.6667, 0.5, 0.5056], ["Si", 0.8333, 0.8333, 0.5056], ["Si", 0.6667, 1.0, 0.5056], ["Si", 0.8333, 0.3333, 0.5056], ["Si", 0.0, 0.6667, 0.5056], ["Si", 0.0, 0.1667, 0.5056], ["C", 0.1667, 0.6667, 0.4914], ["C", 0.3333, 0.0, 0.4914], ["C", 0.1667, 0.1667, 0.4914], ["C", 0.3333, 0.5, 0.4914], ["C", 0.5, 0.8333, 0.4914], ["C", 0.5, 0.3333, 0.4914], ["C", 0.6667, 0.6667, 0.4914], ["C", 0.8333, 0.0, 0.4914], ["C", 0.6667, 0.1667, 0.4914], ["C", 0.8333, 0.5, 0.4914], ["C", 0.0, 0.8333, 0.4914], ["C", 0.0, 0.3333, 0.4914], ["Si", 0.1667, 0.6667, 0.4487], ["Si", 0.3333, 0.0, 0.4487], ["Si", 0.1667, 0.1667, 0.4487], ["Si", 0.3333, 0.5, 0.4487], ["Si", 0.5, 0.8333, 0.4487], ["Si", 0.5, 0.3333, 0.4487], ["Si", 0.6667, 0.6667, 0.4487], ["Si", 0.8333, 0.0, 0.4487], ["Si", 0.6667, 0.1667, 0.4487], ["Si", 0.8333, 0.5, 0.4487], ["Si", 0.0, 0.8333, 0.4487], ["Si", 0.0, 0.3333, 0.4487], ["C", 1.0, 0.5, 0.4346], ["C", 0.1667, 0.8333, 0.4346], ["C", 0.0, 0.0, 0.4346], ["C", 0.1667, 0.3333, 0.4346], ["C", 0.3333, 0.6667, 0.4346], ["C", 0.3333, 0.1667, 0.4346], ["C", 0.5, 0.5, 0.4346], ["C", 0.6667, 0.8333, 0.4346], ["C", 0.5, 1.0, 0.4346], ["C", 0.6667, 0.3333, 0.4346], ["C", 0.8333, 0.6667, 0.4346], ["C", 0.8333, 0.1667, 0.4346], ["Si", 1.0, 0.5, 0.3918], ["Si", 0.1667, 0.8333, 0.3918], ["Si", 0.0, 0.0, 0.3918], ["Si", 0.1667, 0.3333, 0.3918], ["Si", 0.3333, 0.6667, 0.3918], ["Si", 0.3333, 0.1667, 0.3918], ["Si", 0.5, 0.5, 0.3918], ["Si", 0.6667, 0.8333, 0.3918], ["Si", 0.5, 1.0, 0.3918], ["Si", 0.6667, 0.3333, 0.3918], ["Si", 0.8333, 0.6667, 0.3918], ["Si", 0.8333, 0.1667, 0.3918], ["C", 0.1667, 0.6667, 0.3775], ["C", 0.3333, 0.0, 0.3775], ["C", 0.1667, 0.1667, 0.3775], ["C", 0.3333, 0.5, 0.3775], ["C", 0.5, 0.8333, 0.3775], ["C", 0.5, 0.3333, 0.3775], ["C", 0.6667, 0.6667, 0.3775], ["C", 0.8333, 0.0, 0.3775], ["C", 0.6667, 0.1667, 0.3775], ["C", 0.8333, 0.5, 0.3775], ["C", 0.0, 0.8333, 0.3775], ["C", 0.0, 0.3333, 0.3775], ["H", 0.1667, 0.6667, 0.3533], ["H", 0.3333, 0.0, 0.3533], ["H", 0.1667, 0.1667, 0.3533], ["H", 0.3333, 0.5, 0.3533], ["H", 0.5, 0.8333, 0.3533], ["H", 0.5, 0.3333, 0.3533], ["H", 0.6667, 0.6667, 0.3533], ["H", 0.8333, 0.0, 0.3533], ["H", 0.6667, 0.1667, 0.3533], ["H", 0.8333, 0.5, 0.3533], ["H", 0.0, 0.8333, 0.3533], ["H", 0.0, 0.3333, 0.3533], ["Si", 0.9976, 0.5054, 0.0015], ["Si", 0.1699, 0.838, 0.9999], ["Si", 0.0011, 0.004, 0.9985], ["Si", 0.165, 0.3359, 0.9995], ["Si", 0.3277, 0.6661, 0.9993], ["Si", 0.3314, 0.1676, 0.9981], ["Si", 0.4939, 0.5001, 0.0006], ["Si", 0.6639, 0.8344, 0.9992], ["Si", 0.5008, 0.0038, 0.9996], ["Si", 0.6663, 0.3357, 0.0006], ["Si", 0.8309, 0.6686, 0.0013], ["Si", 0.8342, 0.1661, 0.0016], ["C", 0.1661, 0.6704, 0.0147], ["C", 0.3347, 0.0042, 0.0137], ["C", 0.1668, 0.1695, 0.0132], ["C", 0.3293, 0.5014, 0.0143], ["C", 0.4971, 0.8339, 0.0129], ["C", 0.4975, 0.3334, 0.0135], ["C", 0.6632, 0.6676, 0.0141], ["C", 0.8327, 0.9981, 0.0141], ["C", 0.6668, 0.1684, 0.0144], ["C", 0.8306, 0.502, 0.0151], ["C", 0.0008, 0.8364, 0.0133], ["C", 0.9998, 0.3366, 0.0142], ["Si", 0.1669, 0.6676, 0.0571], ["Si", 0.3337, 0.001, 0.0566], ["Si", 0.1669, 0.1672, 0.0564], ["Si", 0.3323, 0.5001, 0.0569], ["Si", 0.4994, 0.8333, 0.0564], ["Si", 0.4992, 0.3329, 0.0566], ["Si", 0.666, 0.667, 0.0569], ["Si", 0.8333, 0.9991, 0.0568], ["Si", 0.6664, 0.1668, 0.057], ["Si", 0.8327, 0.5002, 0.0574], ["Si", 0.0004, 0.8342, 0.0566], ["Si", 0.0004, 0.334, 0.057], ["C", 0.1667, 0.5, 0.071], ["C", 0.3333, 0.8333, 0.071], ["C", 0.1667, 1.0, 0.071], ["C", 0.3333, 0.3333, 0.071], ["C", 0.5, 0.6667, 0.071], ["C", 0.5, 0.1667, 0.071], ["C", 0.6667, 0.5, 0.071], ["C", 0.8333, 0.8333, 0.071], ["C", 0.6667, 1.0, 0.071], ["C", 0.8333, 0.3333, 0.071], ["C", 0.0, 0.6667, 0.071], ["C", 0.0, 0.1667, 0.071], ["Si", 0.1667, 0.5, 0.1138], ["Si", 0.3333, 0.8333, 0.1138], ["Si", 0.1667, 1.0, 0.1138], ["Si", 0.3333, 0.3333, 0.1138], ["Si", 0.5, 0.6667, 0.1138], ["Si", 0.5, 0.1667, 0.1138], ["Si", 0.6667, 0.5, 0.1138], ["Si", 0.8333, 0.8333, 0.1138], ["Si", 0.6667, 1.0, 0.1138], ["Si", 0.8333, 0.3333, 0.1138], ["Si", 0.0, 0.6667, 0.1138], ["Si", 0.0, 0.1667, 0.1138], ["C", 0.1667, 0.6667, 0.1281], ["C", 0.3333, 0.0, 0.1281], ["C", 0.1667, 0.1667, 0.1281], ["C", 0.3333, 0.5, 0.1281], ["C", 0.5, 0.8333, 0.1281], ["C", 0.5, 0.3333, 0.1281], ["C", 0.6667, 0.6667, 0.1281], ["C", 0.8333, 0.0, 0.1281], ["C", 0.6667, 0.1667, 0.1281], ["C", 0.8333, 0.5, 0.1281], ["C", 0.0, 0.8333, 0.1281], ["C", 0.0, 0.3333, 0.1281], ["Si", 0.1667, 0.6667, 0.1708], ["Si", 0.3333, 0.0, 0.1708], ["Si", 0.1667, 0.1667, 0.1708], ["Si", 0.3333, 0.5, 0.1708], ["Si", 0.5, 0.8333, 0.1708], ["Si", 0.5, 0.3333, 0.1708], ["Si", 0.6667, 0.6667, 0.1708], ["Si", 0.8333, 0.0, 0.1708], ["Si", 0.6667, 0.1667, 0.1708], ["Si", 0.8333, 0.5, 0.1708], ["Si", 0.0, 0.8333, 0.1708], ["Si", 0.0, 0.3333, 0.1708], ["C", 1.0, 0.5, 0.1848], ["C", 0.1667, 0.8333, 0.1848], ["C", 0.0, 0.0, 0.1848], ["C", 0.1667, 0.3333, 0.1848], ["C", 0.3333, 0.6667, 0.1848], ["C", 0.3333, 0.1667, 0.1848], ["C", 0.5, 0.5, 0.1848], ["C", 0.6667, 0.8333, 0.1848], ["C", 0.5, 1.0, 0.1848], ["C", 0.6667, 0.3333, 0.1848], ["C", 0.8333, 0.6667, 0.1848], ["C", 0.8333, 0.1667, 0.1848], ["Si", 1.0, 0.5, 0.2277], ["Si", 0.1667, 0.8333, 0.2277], ["Si", 0.0, 0.0, 0.2277], ["Si", 0.1667, 0.3333, 0.2277], ["Si", 0.3333, 0.6667, 0.2277], ["Si", 0.3333, 0.1667, 0.2277], ["Si", 0.5, 0.5, 0.2277], ["Si", 0.6667, 0.8333, 0.2277], ["Si", 0.5, 1.0, 0.2277], ["Si", 0.6667, 0.3333, 0.2277], ["Si", 0.8333, 0.6667, 0.2277], ["Si", 0.8333, 0.1667, 0.2277], ["C", 0.1667, 0.6667, 0.2419], ["C", 0.3333, 0.0, 0.2419], ["C", 0.1667, 0.1667, 0.2419], ["C", 0.3333, 0.5, 0.2419], ["C", 0.5, 0.8333, 0.2419], ["C", 0.5, 0.3333, 0.2419], ["C", 0.6667, 0.6667, 0.2419], ["C", 0.8333, 0.0, 0.2419], ["C", 0.6667, 0.1667, 0.2419], ["C", 0.8333, 0.5, 0.2419], ["C", 0.0, 0.8333, 0.2419], ["C", 0.0, 0.3333, 0.2419], ["H", 0.1667, 0.6667, 0.2661], ["H", 0.3333, 0.0, 0.2661], ["H", 0.1667, 0.1667, 0.2661], ["H", 0.3333, 0.5, 0.2661], ["H", 0.5, 0.8333, 0.2661], ["H", 0.5, 0.3333, 0.2661], ["H", 0.6667, 0.6667, 0.2661], ["H", 0.8333, 0.0, 0.2661], ["H", 0.6667, 0.1667, 0.2661], ["H", 0.8333, 0.5, 0.2661], ["H", 0.0, 0.8333, 0.2661], ["H", 0.0, 0.3333, 0.2661], ["O", 0.3333, 0.6611, 0.6577], ["In", 0.7264, 0.5936, 0.7468], ["O", 0.8447, 0.1733, 0.6537], ["In", 0.4988, 0.3517, 0.6814], ["O", 0.0863, 0.2676, 0.8452], ["Hf", 0.8872, 0.8263, 0.6925], ["O", 0.1055, 0.3273, 0.9035], ["O", 0.0153, 0.4918, 0.7199], ["O", 0.8346, 0.1589, 0.9651], ["O", 0.0486, 0.5931, 0.9044], ["O", 0.5596, 0.8825, 0.7146], ["O", 0.6449, 0.397, 0.7173], ["In", 0.8374, 0.8188, 0.807], ["O", 0.5156, 0.0131, 0.6588], ["O", 0.1685, 0.8284, 0.6576], ["O", 0.5487, 0.1561, 0.9094], ["In", 0.3349, 0.8293, 0.7538], ["In", 0.3191, 0.9875, 0.6845], ["O", 0.7558, 0.5081, 0.9042], ["O", 0.8889, 0.853, 0.7475], ["O", 0.1831, 0.8489, 0.9626], ["In", 0.9503, 0.2992, 0.7474], ["N", 0.323, 0.6708, 0.783], ["O", 0.7844, 0.0941, 0.7654], ["O", 0.8402, 0.9981, 0.7041], ["In", 0.6371, 0.5158, 0.9376], ["O", 0.0843, 0.5159, 0.8529], ["O", 0.4251, 0.8751, 0.9012], ["Hf", 0.4126, 0.2634, 0.8659], ["O", 0.8989, 0.7969, 0.9067], ["O", 0.6696, 0.707, 0.7118], ["N", 0.7811, 0.2368, 0.8559], ["O", 0.9923, 0.494, 0.6579], ["O", 0.9028, 0.6368, 0.8556], ["In", 0.7195, 0.1747, 0.8055], ["Hf", 0.7312, 0.9109, 0.7443], ["O", 0.3216, 0.159, 0.9603], ["O", 0.4772, 0.4961, 0.9639], ["O", 0.8363, 0.6862, 0.6569], ["In", 0.9203, 0.1693, 0.8766], ["O", 0.6163, 0.6769, 0.9084], ["Hf", 0.8425, 0.4558, 0.6945], ["In", 0.8345, 0.9278, 0.9297], ["O", 0.6584, 0.8349, 0.9616], ["O", 0.2101, 0.8449, 0.8451], ["O", 0.1725, 0.3344, 0.6559], ["O", 0.5056, 0.5283, 0.6581], ["In", 0.5911, 0.4797, 0.8109], ["O", 0.8903, 0.6521, 0.7126], ["In", 0.3363, 0.0106, 0.8141], ["In", 0.4771, 0.7342, 0.9285], ["In", 0.3349, 0.4816, 0.7565], ["O", 0.1762, 0.8569, 0.7814], ["O", 0.1615, 0.3392, 0.9616], ["In", 0.0997, 0.5122, 0.8028], ["O", 0.3578, 0.657, 0.8508], ["O", 0.3581, 0.3761, 0.8971], ["O", 0.1777, 0.8581, 0.9044], ["Hf", 0.8694, 0.4526, 0.8739], ["O", 0.2273, 0.1075, 0.8415], ["O", 0.6212, 0.4249, 0.8547], ["N", 0.3262, 0.1676, 0.6599], ["O", 0.6709, 0.3383, 0.9632], ["Hf", 0.2263, 0.7236, 0.876], ["N", 0.1366, 0.3525, 0.7795], ["O", 0.8791, 0.8808, 0.8524], ["N", 0.3411, 0.0021, 0.7315], ["O", 0.0242, 0.0715, 0.9014], ["O", 0.0009, 0.9994, 0.6571], ["Hf", 0.2525, 0.4474, 0.8669], ["O", 0.0931, 0.9795, 0.709], ["Hf", 0.1165, 0.9704, 0.7562], ["O", 0.8249, 0.6667, 0.9641], ["O", 0.3595, 0.3836, 0.8352], ["Hf", 0.3528, 0.0043, 0.9288], ["Hf", 0.7459, 0.667, 0.8724], ["O", 0.3315, 0.2759, 0.7148], ["In", 0.1511, 0.4793, 0.687], ["N", 0.5748, 0.956, 0.8284], ["Hf", 0.197, 0.2158, 0.9264], ["Hf", 0.5075, 0.7003, 0.6871], ["In", 0.4638, 0.2366, 0.7495], ["Hf", 0.1068, 0.4737, 0.9325], ["O", 0.5268, 0.1689, 0.7904], ["O", 0.9998, 0.5214, 0.9648], ["O", 0.2834, 0.588, 0.9051], ["In", 0.9988, 0.7154, 0.9344], ["O", 0.6813, 0.3548, 0.6577], ["O", 0.8838, 0.3408, 0.9147], ["O", 0.624, 0.6731, 0.8355], ["O", 0.0759, 0.2772, 0.7122], ["O", 0.3419, 0.5746, 0.7143], ["O", 0.7725, 0.2408, 0.7095], ["Hf", 0.7071, 0.0649, 0.6854], ["Hf", 0.7137, 0.2004, 0.9369], ["O", 0.885, 0.3782, 0.7873], ["O", 0.5071, 0.0174, 0.9622], ["Hf", 0.1616, 0.2129, 0.8081], ["O", 0.467, 0.1179, 0.8534], ["N", 0.5135, 0.4526, 0.7669], ["In", 0.0811, 0.9326, 0.8709], ["O", 0.6458, 0.7902, 0.7814], ["O", 0.2942, 0.1239, 0.9028], ["O", 0.3103, 0.6541, 0.9621], ["O", 0.0099, 0.017, 0.9613], ["O", 0.2679, 0.1545, 0.7768], ["Hf", 0.5899, 0.0462, 0.8701], ["O", 0.7321, 0.0345, 0.9069], ["Hf", 0.1487, 0.1729, 0.688], ["O", 0.8023, 0.6221, 0.7918], ["O", 0.6629, 0.8484, 0.6568], ["O", 0.0102, 0.0157, 0.7935], ["Hf", 0.4986, 0.7537, 0.8159]]}, "structure_after_r2scan": {"lattice_angstrom": [[9.228, 5.328, 0.0], [-9.228, 5.328, 0.0], [0.0, 0.0, 44.24]], "sites_fractional": [["Si", 0.9986, 0.4985, 0.6201], ["Si", 0.1655, 0.8307, 0.6205], ["Si", 0.9993, 0.9973, 0.6193], ["Si", 0.167, 0.3316, 0.6186], ["Si", 0.3315, 0.6656, 0.6201], ["Si", 0.3313, 0.1638, 0.6207], ["Si", 0.5009, 0.5046, 0.6197], ["Si", 0.6662, 0.8356, 0.6192], ["Si", 0.5028, 0.0021, 0.6204], ["Si", 0.6709, 0.3367, 0.6198], ["Si", 0.8343, 0.6705, 0.6196], ["Si", 0.8365, 0.1676, 0.6176], ["C", 0.1656, 0.6647, 0.606], ["C", 0.3345, 0.9992, 0.6063], ["C", 0.1662, 0.165, 0.6053], ["C", 0.3335, 0.5004, 0.6055], ["C", 0.4984, 0.8336, 0.6059], ["C", 0.5004, 0.3347, 0.6069], ["C", 0.6666, 0.6688, 0.6054], ["C", 0.8337, 0.9988, 0.6048], ["C", 0.6678, 0.1684, 0.6054], ["C", 0.8348, 0.5026, 0.6057], ["C", 0.0014, 0.8333, 0.6051], ["C", 0.0022, 0.335, 0.6048], ["Si", 0.1663, 0.6661, 0.563], ["Si", 0.3335, 0.9997, 0.5632], ["Si", 0.1665, 0.166, 0.5627], ["Si", 0.3334, 0.5002, 0.5627], ["Si", 0.4993, 0.8333, 0.5629], ["Si", 0.4999, 0.3335, 0.5633], ["Si", 0.6666, 0.6671, 0.5627], ["Si", 0.8333, 0.9992, 0.5624], ["Si", 0.6663, 0.1668, 0.5627], ["Si", 0.8339, 0.5006, 0.5628], ["Si", 0.0004, 0.8333, 0.5627], ["Si", 0.0006, 0.334, 0.5624], ["C", 0.1667, 0.5, 0.5484], ["C", 0.3333, 0.8333, 0.5484], ["C", 0.1667, 1.0, 0.5484], ["C", 0.3333, 0.3333, 0.5484], ["C", 0.5, 0.6667, 0.5484], ["C", 0.5, 0.1667, 0.5484], ["C", 0.6667, 0.5, 0.5484], ["C", 0.8333, 0.8333, 0.5484], ["C", 0.6667, 1.0, 0.5484], ["C", 0.8333, 0.3333, 0.5484], ["C", 0.0, 0.6667, 0.5484], ["C", 0.0, 0.1667, 0.5484], ["Si", 0.1667, 0.5, 0.5056], ["Si", 0.3333, 0.8333, 0.5056], ["Si", 0.1667, 1.0, 0.5056], ["Si", 0.3333, 0.3333, 0.5056], ["Si", 0.5, 0.6667, 0.5056], ["Si", 0.5, 0.1667, 0.5056], ["Si", 0.6667, 0.5, 0.5056], ["Si", 0.8333, 0.8333, 0.5056], ["Si", 0.6667, 1.0, 0.5056], ["Si", 0.8333, 0.3333, 0.5056], ["Si", 0.0, 0.6667, 0.5056], ["Si", 0.0, 0.1667, 0.5056], ["C", 0.1667, 0.6667, 0.4914], ["C", 0.3333, 0.0, 0.4914], ["C", 0.1667, 0.1667, 0.4914], ["C", 0.3333, 0.5, 0.4914], ["C", 0.5, 0.8333, 0.4914], ["C", 0.5, 0.3333, 0.4914], ["C", 0.6667, 0.6667, 0.4914], ["C", 0.8333, 0.0, 0.4914], ["C", 0.6667, 0.1667, 0.4914], ["C", 0.8333, 0.5, 0.4914], ["C", 0.0, 0.8333, 0.4914], ["C", 0.0, 0.3333, 0.4914], ["Si", 0.1667, 0.6667, 0.4487], ["Si", 0.3333, 0.0, 0.4487], ["Si", 0.1667, 0.1667, 0.4487], ["Si", 0.3333, 0.5, 0.4487], ["Si", 0.5, 0.8333, 0.4487], ["Si", 0.5, 0.3333, 0.4487], ["Si", 0.6667, 0.6667, 0.4487], ["Si", 0.8333, 0.0, 0.4487], ["Si", 0.6667, 0.1667, 0.4487], ["Si", 0.8333, 0.5, 0.4487], ["Si", 0.0, 0.8333, 0.4487], ["Si", 0.0, 0.3333, 0.4487], ["C", 1.0, 0.5, 0.4346], ["C", 0.1667, 0.8333, 0.4346], ["C", 0.0, 0.0, 0.4346], ["C", 0.1667, 0.3333, 0.4346], ["C", 0.3333, 0.6667, 0.4346], ["C", 0.3333, 0.1667, 0.4346], ["C", 0.5, 0.5, 0.4346], ["C", 0.6667, 0.8333, 0.4346], ["C", 0.5, 1.0, 0.4346], ["C", 0.6667, 0.3333, 0.4346], ["C", 0.8333, 0.6667, 0.4346], ["C", 0.8333, 0.1667, 0.4346], ["Si", 1.0, 0.5, 0.3918], ["Si", 0.1667, 0.8333, 0.3918], ["Si", 0.0, 0.0, 0.3918], ["Si", 0.1667, 0.3333, 0.3918], ["Si", 0.3333, 0.6667, 0.3918], ["Si", 0.3333, 0.1667, 0.3918], ["Si", 0.5, 0.5, 0.3918], ["Si", 0.6667, 0.8333, 0.3918], ["Si", 0.5, 1.0, 0.3918], ["Si", 0.6667, 0.3333, 0.3918], ["Si", 0.8333, 0.6667, 0.3918], ["Si", 0.8333, 0.1667, 0.3918], ["C", 0.1667, 0.6667, 0.3775], ["C", 0.3333, 0.0, 0.3775], ["C", 0.1667, 0.1667, 0.3775], ["C", 0.3333, 0.5, 0.3775], ["C", 0.5, 0.8333, 0.3775], ["C", 0.5, 0.3333, 0.3775], ["C", 0.6667, 0.6667, 0.3775], ["C", 0.8333, 0.0, 0.3775], ["C", 0.6667, 0.1667, 0.3775], ["C", 0.8333, 0.5, 0.3775], ["C", 0.0, 0.8333, 0.3775], ["C", 0.0, 0.3333, 0.3775], ["H", 0.1667, 0.6667, 0.3533], ["H", 0.3333, 0.0, 0.3533], ["H", 0.1667, 0.1667, 0.3533], ["H", 0.3333, 0.5, 0.3533], ["H", 0.5, 0.8333, 0.3533], ["H", 0.5, 0.3333, 0.3533], ["H", 0.6667, 0.6667, 0.3533], ["H", 0.8333, 0.0, 0.3533], ["H", 0.6667, 0.1667, 0.3533], ["H", 0.8333, 0.5, 0.3533], ["H", 0.0, 0.8333, 0.3533], ["H", 0.0, 0.3333, 0.3533], ["Si", 0.9984, 0.5019, 0.0013], ["Si", 0.1694, 0.8349, 0.0001], ["Si", 0.0005, 0.0008, 0.9981], ["Si", 0.1662, 0.3323, 0.9995], ["Si", 0.3278, 0.6633, 0.9994], ["Si", 0.3315, 0.1641, 0.9979], ["Si", 0.4954, 0.4993, 0.0], ["Si", 0.6645, 0.832, 0.9992], ["Si", 0.5007, 0.9996, 1.0], ["Si", 0.6665, 0.331, 0.0001], ["Si", 0.8308, 0.6653, 0.0008], ["Si", 0.8359, 0.1652, 0.0018], ["C", 0.1656, 0.6675, 0.0146], ["C", 0.3348, 0.0013, 0.0138], ["C", 0.1666, 0.166, 0.0131], ["C", 0.3305, 0.4988, 0.0142], ["C", 0.4974, 0.831, 0.0132], ["C", 0.4984, 0.3318, 0.0128], ["C", 0.6643, 0.6657, 0.014], ["C", 0.8332, 0.9965, 0.0139], ["C", 0.6671, 0.1655, 0.0144], ["C", 0.8308, 0.4989, 0.0146], ["C", 0.0001, 0.8336, 0.013], ["C", 0.0016, 0.335, 0.0143], ["Si", 0.1667, 0.667, 0.057], ["Si", 0.3337, 0.0005, 0.0566], ["Si", 0.1667, 0.1664, 0.0563], ["Si", 0.3326, 0.4996, 0.0568], ["Si", 0.4994, 0.8327, 0.0564], ["Si", 0.4993, 0.3327, 0.0563], ["Si", 0.6662, 0.6666, 0.0568], ["Si", 0.8333, 0.9987, 0.0567], ["Si", 0.6664, 0.1664, 0.057], ["Si", 0.8327, 0.4996, 0.0571], ["Si", 0.0, 0.8336, 0.0564], ["Si", 0.0008, 0.3339, 0.057], ["C", 0.1667, 0.5, 0.071], ["C", 0.3333, 0.8333, 0.071], ["C", 0.1667, 1.0, 0.071], ["C", 0.3333, 0.3333, 0.071], ["C", 0.5, 0.6667, 0.071], ["C", 0.5, 0.1667, 0.071], ["C", 0.6667, 0.5, 0.071], ["C", 0.8333, 0.8333, 0.071], ["C", 0.6667, 1.0, 0.071], ["C", 0.8333, 0.3333, 0.071], ["C", 0.0, 0.6667, 0.071], ["C", 0.0, 0.1667, 0.071], ["Si", 0.1667, 0.5, 0.1138], ["Si", 0.3333, 0.8333, 0.1138], ["Si", 0.1667, 1.0, 0.1138], ["Si", 0.3333, 0.3333, 0.1138], ["Si", 0.5, 0.6667, 0.1138], ["Si", 0.5, 0.1667, 0.1138], ["Si", 0.6667, 0.5, 0.1138], ["Si", 0.8333, 0.8333, 0.1138], ["Si", 0.6667, 1.0, 0.1138], ["Si", 0.8333, 0.3333, 0.1138], ["Si", 0.0, 0.6667, 0.1138], ["Si", 0.0, 0.1667, 0.1138], ["C", 0.1667, 0.6667, 0.1281], ["C", 0.3333, 0.0, 0.1281], ["C", 0.1667, 0.1667, 0.1281], ["C", 0.3333, 0.5, 0.1281], ["C", 0.5, 0.8333, 0.1281], ["C", 0.5, 0.3333, 0.1281], ["C", 0.6667, 0.6667, 0.1281], ["C", 0.8333, 0.0, 0.1281], ["C", 0.6667, 0.1667, 0.1281], ["C", 0.8333, 0.5, 0.1281], ["C", 0.0, 0.8333, 0.1281], ["C", 0.0, 0.3333, 0.1281], ["Si", 0.1667, 0.6667, 0.1708], ["Si", 0.3333, 0.0, 0.1708], ["Si", 0.1667, 0.1667, 0.1708], ["Si", 0.3333, 0.5, 0.1708], ["Si", 0.5, 0.8333, 0.1708], ["Si", 0.5, 0.3333, 0.1708], ["Si", 0.6667, 0.6667, 0.1708], ["Si", 0.8333, 0.0, 0.1708], ["Si", 0.6667, 0.1667, 0.1708], ["Si", 0.8333, 0.5, 0.1708], ["Si", 0.0, 0.8333, 0.1708], ["Si", 0.0, 0.3333, 0.1708], ["C", 1.0, 0.5, 0.1848], ["C", 0.1667, 0.8333, 0.1848], ["C", 0.0, 0.0, 0.1848], ["C", 0.1667, 0.3333, 0.1848], ["C", 0.3333, 0.6667, 0.1848], ["C", 0.3333, 0.1667, 0.1848], ["C", 0.5, 0.5, 0.1848], ["C", 0.6667, 0.8333, 0.1848], ["C", 0.5, 1.0, 0.1848], ["C", 0.6667, 0.3333, 0.1848], ["C", 0.8333, 0.6667, 0.1848], ["C", 0.8333, 0.1667, 0.1848], ["Si", 1.0, 0.5, 0.2277], ["Si", 0.1667, 0.8333, 0.2277], ["Si", 0.0, 0.0, 0.2277], ["Si", 0.1667, 0.3333, 0.2277], ["Si", 0.3333, 0.6667, 0.2277], ["Si", 0.3333, 0.1667, 0.2277], ["Si", 0.5, 0.5, 0.2277], ["Si", 0.6667, 0.8333, 0.2277], ["Si", 0.5, 1.0, 0.2277], ["Si", 0.6667, 0.3333, 0.2277], ["Si", 0.8333, 0.6667, 0.2277], ["Si", 0.8333, 0.1667, 0.2277], ["C", 0.1667, 0.6667, 0.2419], ["C", 0.3333, 0.0, 0.2419], ["C", 0.1667, 0.1667, 0.2419], ["C", 0.3333, 0.5, 0.2419], ["C", 0.5, 0.8333, 0.2419], ["C", 0.5, 0.3333, 0.2419], ["C", 0.6667, 0.6667, 0.2419], ["C", 0.8333, 0.0, 0.2419], ["C", 0.6667, 0.1667, 0.2419], ["C", 0.8333, 0.5, 0.2419], ["C", 0.0, 0.8333, 0.2419], ["C", 0.0, 0.3333, 0.2419], ["H", 0.1667, 0.6667, 0.2661], ["H", 0.3333, 0.0, 0.2661], ["H", 0.1667, 0.1667, 0.2661], ["H", 0.3333, 0.5, 0.2661], ["H", 0.5, 0.8333, 0.2661], ["H", 0.5, 0.3333, 0.2661], ["H", 0.6667, 0.6667, 0.2661], ["H", 0.8333, 0.0, 0.2661], ["H", 0.6667, 0.1667, 0.2661], ["H", 0.8333, 0.5, 0.2661], ["H", 0.0, 0.8333, 0.2661], ["H", 0.0, 0.3333, 0.2661], ["O", 0.3323, 0.6563, 0.6577], ["In", 0.7177, 0.5728, 0.7457], ["O", 0.8398, 0.1659, 0.654], ["In", 0.499, 0.3433, 0.6808], ["O", 0.0795, 0.2357, 0.8451], ["Hf", 0.888, 0.8134, 0.6924], ["O", 0.0949, 0.2957, 0.9038], ["O", 0.0136, 0.4766, 0.7199], ["O", 0.8429, 0.1647, 0.9654], ["O", 0.041, 0.5672, 0.9035], ["O", 0.5581, 0.8685, 0.7147], ["O", 0.6422, 0.3758, 0.7164], ["In", 0.8328, 0.7922, 0.807], ["O", 0.5154, 0.0081, 0.6585], ["O", 0.1627, 0.8226, 0.6571], ["O", 0.5422, 0.1345, 0.9088], ["In", 0.3313, 0.8071, 0.7528], ["In", 0.3172, 0.9782, 0.6838], ["O", 0.7418, 0.4775, 0.9025], ["O", 0.8864, 0.8362, 0.7459], ["O", 0.1813, 0.8429, 0.9628], ["In", 0.9463, 0.2818, 0.7482], ["N", 0.3162, 0.6622, 0.7851], ["O", 0.7804, 0.0738, 0.766], ["O", 0.8402, 0.9856, 0.704], ["In", 0.6378, 0.4933, 0.9382], ["O", 0.0794, 0.4852, 0.8534], ["O", 0.4254, 0.8478, 0.9016], ["Hf", 0.4058, 0.2329, 0.8658], ["O", 0.9029, 0.7659, 0.9053], ["O", 0.6668, 0.691, 0.7113], ["N", 0.7745, 0.2051, 0.8555], ["O", 0.9912, 0.487, 0.6577], ["O", 0.8901, 0.6025, 0.8534], ["In", 0.716, 0.1526, 0.8063], ["Hf", 0.7276, 0.8925, 0.7443], ["O", 0.3207, 0.1512, 0.9603], ["O", 0.4841, 0.5011, 0.963], ["O", 0.8327, 0.6819, 0.6561], ["In", 0.9135, 0.138, 0.8764], ["O", 0.6272, 0.6691, 0.9093], ["Hf", 0.8406, 0.4383, 0.6943], ["In", 0.8259, 0.8887, 0.9286], ["O", 0.6588, 0.8298, 0.9618], ["O", 0.1967, 0.8075, 0.8455], ["O", 0.1673, 0.3249, 0.656], ["O", 0.5036, 0.5199, 0.6578], ["In", 0.5866, 0.4498, 0.8097], ["O", 0.8851, 0.634, 0.7114], ["In", 0.3396, 0.9667, 0.8155], ["In", 0.4713, 0.7013, 0.9302], ["In", 0.3113, 0.4063, 0.7493], ["O", 0.1781, 0.8443, 0.781], ["O", 0.1628, 0.3288, 0.9616], ["In", 0.1022, 0.4943, 0.8024], ["O", 0.3543, 0.6259, 0.8512], ["O", 0.351, 0.3468, 0.8967], ["O", 0.181, 0.8305, 0.9047], ["Hf", 0.8612, 0.4222, 0.873], ["O", 0.2253, 0.0768, 0.8402], ["O", 0.6125, 0.3874, 0.853], ["N", 0.3239, 0.1605, 0.6598], ["O", 0.6693, 0.3258, 0.9625], ["Hf", 0.2232, 0.6934, 0.8766], ["N", 0.1341, 0.3316, 0.7797], ["O", 0.8734, 0.8526, 0.8524], ["N", 0.3416, 0.9839, 0.7307], ["O", 0.0134, 0.0389, 0.9011], ["O", 0.9988, 0.9931, 0.6566], ["Hf", 0.2453, 0.4165, 0.8669], ["O", 0.0953, 0.9683, 0.7085], ["Hf", 0.1122, 0.9514, 0.756], ["O", 0.8246, 0.6604, 0.9633], ["O", 0.352, 0.3532, 0.8349], ["Hf", 0.3499, 0.9821, 0.9288], ["Hf", 0.7416, 0.6384, 0.8716], ["O", 0.3318, 0.27, 0.714], ["In", 0.1513, 0.4712, 0.6871], ["N", 0.5606, 0.9265, 0.8282], ["Hf", 0.1829, 0.1844, 0.9275], ["Hf", 0.5049, 0.687, 0.6869], ["In", 0.4663, 0.2092, 0.7497], ["Hf", 0.093, 0.4429, 0.9321], ["O", 0.5192, 0.1402, 0.7912], ["O", 0.9992, 0.5119, 0.9642], ["O", 0.2752, 0.5565, 0.9062], ["In", 0.0026, 0.6931, 0.9351], ["O", 0.6812, 0.3487, 0.6572], ["O", 0.875, 0.3175, 0.9139], ["O", 0.6181, 0.6411, 0.8349], ["O", 0.0853, 0.2695, 0.714], ["O", 0.341, 0.5603, 0.7145], ["O", 0.7729, 0.2243, 0.7103], ["Hf", 0.7045, 0.05, 0.6854], ["Hf", 0.7068, 0.1744, 0.9365], ["O", 0.883, 0.3575, 0.7881], ["O", 0.5071, 0.009, 0.9625], ["Hf", 0.1595, 0.1878, 0.8081], ["O", 0.4553, 0.081, 0.855], ["N", 0.5095, 0.4231, 0.7657], ["In", 0.0787, 0.9054, 0.8709], ["O", 0.6432, 0.7701, 0.7813], ["O", 0.2792, 0.0928, 0.9032], ["O", 0.3095, 0.65, 0.9625], ["O", 0.0071, 0.0094, 0.9605], ["O", 0.2577, 0.1451, 0.7721], ["Hf", 0.5828, 0.0143, 0.8708], ["O", 0.7283, 0.0141, 0.9078], ["Hf", 0.1434, 0.1592, 0.687], ["O", 0.7964, 0.5987, 0.79], ["O", 0.6578, 0.8411, 0.6567], ["O", 0.0061, 0.9902, 0.7936], ["Hf", 0.49, 0.7245, 0.8151]]}, "definitions": "The barrier for holes is the channel's valence edge less the insulator's, and that for electrons is the insulator's conduction edge less the channel's. By our own rule, the glass's valence edge passes over one filled level for every 20 anions, which in oxides usually puts it 0.2 to 0.7 eV under the highest, and with nitrogen can put it further. Its conduction edge passes over up to as many empty levels that are spread over fewer than ten atoms.", "run_times": ["r²SCAN and HSE06 on the channel's crystal (8 atoms): 8 s on 16 vCPUs (Intel Xeon).", "melt, quench and vibrations of the glass with PET-MAD, 6 runs (112 atoms): 1,562 to 2,369 s each on 4 vCPUs (AMD EPYC, Intel Xeon).", "r²SCAN relaxation of the glass in the DFT code, 6 runs (112 atoms): 341 to 787 s each on 16 vCPUs (Intel Xeon).", "levels of the glass in the DFT code, once with HSE06 and twice with dielectric-dependent PBE0, 6 runs (112 atoms): 690 to 1,390 s each on 16 vCPUs (Intel Xeon).", "melt and quench of the insulator on the channel with PET-MAD, 10 runs (281 atoms): 722 to 1,488 s each on 16 vCPUs (AMD EPYC, Intel Xeon).", "r²SCAN relaxation of the stack in the DFT code, 10 runs (377 atoms): 362 to 804 s each on 16 vCPUs (Intel Xeon)."]}